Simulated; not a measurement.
{"formula": "AgTiF5", "space_group": "Immm", "property": "infrared spectrum", "method": {"name": "r²SCAN, from the harmonic vibrations at Γ and the Born charges", "program": "dft", "known_error": "In our tests of r²SCAN on 200 measured infrared and Raman lines of 41 crystals, half of the frequencies were within 1.6% and nine in ten within 7%, soft ones worst, but no intensity was compared with a measurement."}, "notes": ["By symmetry, the optical modes are 2Ag + B1g + B2g + 2B3g, seen in Raman spectra alone; and 4B1u + 4B2u + 4B3u, seen in infrared spectra alone.", "Only a few kinds of bond are examined in naming a mode's motion, so it may also stretch others.", "The lines are at their harmonic, transverse frequencies, and a negative one is imaginary. Stability away from Γ wasn't calculated. Intensities are areas, averaged over directions and for a mole of the formula as it's written. A relative one has the largest as 100, and is null where symmetry forbids the line. Brackets give the direction of the field that is absorbed. Only the main shares of the kinetic energy are given.", "The remaining notes are on the crystal's structure and ground state.", "r²SCAN puts Cu's and Ag's filled d levels too high, so such a compound's gap is typically 1 to 2 eV too narrow, and can close."], "caution": "Some of these results are doubtful; see the notes after them.", "structure": {"cell": {"a": 3.897, "b": 6.775, "c": 8.36}, "sites": [["Ag", "2a", 0, 0, 0], ["Ti", "2c", 0.5, 0.5, 0], ["F", "2d", 0.5, 0, 0.5], ["F", "4h", 0, 0.274, 0.5], ["F", "4i", 0, 0, 0.281]], "relaxed_in": "r²SCAN", "starting_structure": "a calculated one from the Alexandria database"}, "values": {"infrared_active_lines": 12, "strongest_line_cm-1": 560, "its_intensity_km_per_mol": 1085, "total_intensity_km_per_mol": 3489, "highest_polar_longitudinal_frequency_cm-1": 748, "lines": [{"frequency_cm-1": -23, "symmetry": "B3g", "relative_intensity": null, "raman_active": true, "kinetic_energy": "F 100%"}, {"frequency_cm-1": 40, "symmetry": "B3u (∥ a)", "relative_intensity": 6, "raman_active": false, "kinetic_energy": "F 71%, Ag 29%"}, {"frequency_cm-1": 81, "symmetry": "B2u (∥ b)", "relative_intensity": 6, "raman_active": false, "kinetic_energy": "Ag 53%, F 42%"}, {"frequency_cm-1": 99, "symmetry": "B3u (∥ a)", "relative_intensity": 22, "raman_active": false, "kinetic_energy": "Ti 67%, F 17%, Ag 16%"}, {"frequency_cm-1": 128, "symmetry": "B1u (∥ c)", "relative_intensity": 5, "raman_active": false, "kinetic_energy": "Ag 51%, F 43%"}, {"frequency_cm-1": 152, "symmetry": "B2u (∥ b)", "relative_intensity": 0, "raman_active": false, "kinetic_energy": "F 94%"}, {"frequency_cm-1": 164, "symmetry": "B2g", "relative_intensity": null, "raman_active": true, "kinetic_energy": "F 100%"}, {"frequency_cm-1": 176, "symmetry": "B1u (∥ c)", "relative_intensity": 0, "raman_active": false, "kinetic_energy": "F 94%"}, {"frequency_cm-1": 190, "symmetry": "B3u (∥ a)", "relative_intensity": 29, "raman_active": false, "kinetic_energy": "F 81%"}, {"frequency_cm-1": 198, "symmetry": "B1g", "relative_intensity": null, "raman_active": true, "kinetic_energy": "F 100%"}, {"frequency_cm-1": 277, "symmetry": "B3g", "relative_intensity": null, "raman_active": true, "kinetic_energy": "F 100%"}, {"frequency_cm-1": 279, "symmetry": "B2u (∥ b)", "relative_intensity": 2, "raman_active": false, "kinetic_energy": "F 74%, Ti 25%"}, {"frequency_cm-1": 294, "symmetry": "B1u (∥ c)", "relative_intensity": 1, "raman_active": false, "kinetic_energy": "F 69%, Ti 28%"}, {"frequency_cm-1": 454, "symmetry": "B3u (∥ a)", "relative_intensity": 52, "raman_active": false, "kinetic_energy": "F 94%", "motion": "stretches Ti–F"}, {"frequency_cm-1": 482, "symmetry": "Ag", "relative_intensity": null, "raman_active": true, "kinetic_energy": "F 100%", "motion": "stretches Ti–F"}, {"frequency_cm-1": 560, "symmetry": "B2u (∥ b)", "relative_intensity": 100, "raman_active": false, "kinetic_energy": "F 53%, Ti 47%", "motion": "stretches Ti–F"}, {"frequency_cm-1": 609, "symmetry": "Ag", "relative_intensity": null, "raman_active": true, "kinetic_energy": "F 100%", "motion": "stretches Ti–F"}, {"frequency_cm-1": 620, "symmetry": "B1u (∥ c)", "relative_intensity": 98, "raman_active": false, "kinetic_energy": "F 56%, Ti 44%", "motion": "stretches Ti–F"}]}, "ground_state": {"method": "r²SCAN", "program": "dft", "energy_above_hull_meV_per_atom": 5, "magnetic_order": "none"}, "notes_on_the_results": {"notes": ["The second strongest line, at 620 cm⁻¹, is 98% as strong as the strongest, so a small error could make them change places.", "The Born charges, as means over directions and each element's atoms, are 1.37 for Ag, 5.00 for Ti and −1.27 for F. A line's dipole needn't follow from the mean Born charges, since their principal values run from −3.20 to −0.46 for F.", "The lowest vibration at Γ, at 23i cm⁻¹, is too near zero to tell whether the crystal would distort."]}, "run_times": {"this_property": ["r²SCAN DFPT Γ-point phonons, permittivity and Born charges with their ground state (7 atoms, 144 k-points, further k-points of its own for the field's response): 15 s on 16 vCPUs (Intel Xeon)."]}}